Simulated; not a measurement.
{"formula": "CaCu2GeSe4", "space_group": "I-42m", "property": "refractive index and optical absorption", "method": {"name": "r²SCAN by independent particles, moved to HSE06's gap, without excitons, local fields, phonons or spin–orbit coupling", "program": "dft", "known_error": "In our tests on 54 crystals with direct gaps over 1.2 eV, it missed the refractive index measured below the gap by 3% on average, while Abbe numbers were about a quarter too high, and absorption near the edge was often only half the measured."}, "notes": ["The onsets share the error of HSE06's gap. In our tests on 80 compounds of Cu or Ag, HSE06 missed the measured gap by 0.35 eV on average, and was usually too narrow.", "The remaining notes are on the crystal's structure and ground state.", "r²SCAN puts Cu's and Ag's filled d levels too high, so such a compound's gap is typically 0.6 to 1.1 eV too narrow, and can close."], "caution": "Some of these results are doubtful; see the notes after them.", "structure": {"cell": {"a": 6.147, "c": 10.146}, "sites": [["Ca", "2a", 0, 0, 0], ["Cu", "4d", 0, 0.5, 0.25], ["Ge", "2b", 0, 0, 0.5], ["Se", "8i", 0.2169, 0.2169, 0.3574]], "relaxed_in": "r²SCAN", "starting_structure": "a calculated one from the Alexandria database"}, "values": {"refractive_index_at_long_wavelengths": 2.7, "electronic_permittivity": 7.3, "refractive_index_at_589_nm": 3.19, "refractive_index_at_589_nm_by_polarisation": {"across c": 3.21, "along c": 3.16}, "birefringence_at_long_wavelengths": 0.017, "birefringence_at_589_nm": 0.054, "abbe_number": null, "onset_of_direct_absorption_at_1_per_μm_eV": 1.88, "onset_above_band_gap_eV": 0.11, "onset_of_direct_absorption_at_10_per_μm_eV": 2.42, "direct_absorption_at_589_nm_per_μm": 3.5, "efficiency_of_an_ideal_solar_cell_0.5_μm_thick_by_direct_absorption_percent": 23.4}, "ground_state": {"method": "r²SCAN", "program": "dft", "energy_above_hull_meV_per_atom": 85, "magnetic_order": "none"}, "notes_on_the_results": {"notes": ["Every transition is moved up by 0.79 eV, which makes the least direct gap 1.82 eV, as in HSE06. The band gap in HSE06 is 1.77 eV, and without phonons nothing is absorbed between the two.", "The transition across r²SCAN's least direct gap, at Γ, is allowed: its Kane energy 2|p|²/m is 1.87 eV, as a mean over polarisations (0.00 across c and 5.6 along c).", "Some polarisation reaches 1 per μm at 1.82 eV, and at 2.01 eV all of them do, a spread of 0.19 eV. By axis, it is first reached at 2.01 eV across c and 1.82 eV along c.", "Up to 9 eV, the mean ε₂, smoothed by 0.1 eV, has peaks of 7.8 at 2.8 eV, 8.6 at 3.9 eV, 9.3 at 5.2 eV and 8.0 at 7.1 eV.", "Light of 589 nm lies above the direct gap, so the index there is the real part of a complex one, which we haven't tested and which can change fast with the wavelength. The mean index rises by 0.4701 from 656 to 486 nm, for an Abbe number of 4.7, which doesn't count, since the crystal absorbs at or near those wavelengths.", "Sunlight (AM1.5G) offers 20.6 mA/cm² above the band gap of 1.77 eV, of which a film 500 nm thick on a mirror, with no reflection at its front, absorbs 17.4. With only the radiative loss of a perfect absorber with that gap, a film's efficiency would be 23.4%."]}, "run_times": {"this_property": ["HSE06 single point with band energies (8 atoms, 75 k-points, bands at 4 k-points): 25 s on 16 vCPUs (AMD EPYC).", "r²SCAN single point with independent-particle optics (8 atoms, 5×5×5 k-mesh, 104 bands, k·p interpolation between the k-points): 39 s on 4 vCPUs (AMD EPYC).", "r²SCAN single point with independent-particle optics (8 atoms, 5×5×5 k-mesh, 1 k-point for the optics, 18 empty bands): 11 s on 4 vCPUs (AMD EPYC).", "Together these used 10 vCPU-minutes."]}}